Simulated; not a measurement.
{"formula": "Sr4CaSe5", "space_group": "I4/mmm", "property": "band gap under pressure", "method": {"name": "r²SCAN+rVV10, from cells of slightly less and more volume with the shape and atoms relaxed, at 0 K", "program": "dft", "known_error": "In our tests of r²SCAN on nine mostly stiff crystals without moments, the gap's dE/d ln V was on average 1.0 eV from the measured one and its dE/dP 7 meV per GPa, though a soft crystal's error per GPa can be many times that."}, "notes": ["The remaining notes are on the crystal's structure and ground state.", "The gap in r²SCAN+rVV10 is typically 20 to 30% too narrow, by our tests."], "values": {"gap_slope_with_pressure_meV_per_GPa": -46.2, "gap_slope_with_log_volume_eV": 2.21, "least_direct_gap_slope_with_log_volume_eV": 2.12, "hydrostatic_bulk_modulus_GPa": 47.8}, "structure": {"cell": {"a": 4.374, "c": 30.867}, "sites": [["Sr", "4e", 0, 0, 0.199], ["Sr", "4e", 0, 0, 0.4015], ["Ca", "2a", 0, 0, 0], ["Se", "2b", 0, 0, 0.5], ["Se", "4e", 0, 0, 0.0972], ["Se", "4e", 0, 0, 0.3003]], "relaxed_in": "r²SCAN+rVV10", "starting_structure": "a calculated one from the Alexandria database"}, "ground_state": {"method": "r²SCAN+rVV10", "program": "dft", "energy_above_hull_meV_per_atom": 13, "band_gap_eV": 2.55, "magnetic_order": "none"}, "notes_on_the_results": {"notes": ["With 2% less and more volume (steps of 0.02 in ln V), and the shape and atoms relaxed, the pressure changes by +1.00 and −0.92 GPa, which is a bulk modulus of 47.8 GPa. Each 1% of volume changes a by 0.33% and c by 0.33%.", "The r²SCAN+rVV10 gap changes by −45 meV when squeezed and by +44 meV when stretched, so dE/d ln V is 2.21 eV and dE/dP is −46.2 meV per GPa.", "The least direct gap changes by −43 meV when squeezed and by +42 meV when stretched, so its dE/d ln V is 2.12 eV and its dE/dP is −44.4 meV per GPa."]}, "run_times": {"this_property": ["r²SCAN+rVV10 relaxation in a fixed cell, 5 runs (10 atoms, 144 k-points): from 8 s (1 step) to 14 s (4 steps) on 16 vCPUs (AMD EPYC), summing to 57 s.", "r²SCAN+rVV10 single point with band energies, 3 runs (10 atoms, 49 k-points, bands at 35 k-points): 18 to 20 s each on 4 vCPUs (AMD EPYC), summing to 57 s.", "Together these used 19 vCPU-minutes."]}}